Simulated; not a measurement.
{"formula": "PtSnSe", "space_group": "Pca2_1", "property": "infrared spectrum", "method": {"name": "r²SCAN, from the harmonic vibrations at Γ and the Born charges", "program": "dft", "known_error": "In our tests of r²SCAN on 200 measured infrared and Raman lines of 41 crystals, half of the frequencies were within 1.6% and nine in ten within 7%, soft ones worst, but no intensity was compared with a measurement."}, "notes": ["By symmetry, the optical modes are 9A2, seen in Raman spectra alone; and 8A1 + 8B1 + 8B2, seen in both Raman and infrared spectra.", "Only a few kinds of bond are examined in naming a mode's motion, so it may also stretch others.", "The lines are at their harmonic, transverse frequencies. Stability away from Γ wasn't calculated. Intensities are areas, averaged over directions and for a mole of the formula as it's written. A relative one has the largest as 100, and is null where symmetry forbids the line. Brackets give the direction of the field that is absorbed. Only the main shares of the kinetic energy are given.", "The values leave out spin–orbit coupling."], "caution": "The crystal's structure or ground state is in some doubt; see the notes after the results.", "structure": {"cell": {"a": 6.319, "b": 6.335, "c": 6.297}, "sites": [["Pt", "4a", 0.0009, 0.2457, 0], ["Sn", "4a", 0.1207, 0.6276, 0.1201], ["Se", "4a", 0.1223, 0.1286, 0.3783]], "relaxed_in": "r²SCAN", "starting_structure": "a calculated one from the Materials Cloud three-dimensional crystals database, as copied in the data set Massive Atomic Diversity"}, "values": {"infrared_active_lines": 24, "strongest_line_cm-1": 157, "its_intensity_km_per_mol": 106, "total_intensity_km_per_mol": 557, "highest_polar_longitudinal_frequency_cm-1": 218, "lines": [{"frequency_cm-1": 82, "symmetry": "B2 (∥ b)", "relative_intensity": 10, "raman_active": true, "kinetic_energy": "Pt 50%, Sn 38%"}, {"frequency_cm-1": 82, "symmetry": "A1 (∥ c)", "relative_intensity": 18, "raman_active": true, "kinetic_energy": "Pt 50%, Sn 37%"}, {"frequency_cm-1": 84, "symmetry": "B1 (∥ a)", "relative_intensity": 10, "raman_active": true, "kinetic_energy": "Pt 49%, Sn 36%, Se 15%"}, {"frequency_cm-1": 85, "symmetry": "A2", "relative_intensity": null, "raman_active": true, "kinetic_energy": "Sn 44%, Pt 39%, Se 16%"}, {"frequency_cm-1": 91, "symmetry": "A2", "relative_intensity": null, "raman_active": true, "kinetic_energy": "Pt 65%, Sn 29%"}, {"frequency_cm-1": 94, "symmetry": "A2", "relative_intensity": null, "raman_active": true, "kinetic_energy": "Pt 67%, Sn 24%"}, {"frequency_cm-1": 118, "symmetry": "A1 (∥ c)", "relative_intensity": 0, "raman_active": true, "kinetic_energy": "Pt 53%, Sn 41%"}, {"frequency_cm-1": 122, "symmetry": "B2 (∥ b)", "relative_intensity": 0, "raman_active": true, "kinetic_energy": "Pt 71%, Sn 24%"}, {"frequency_cm-1": 123, "symmetry": "B1 (∥ a)", "relative_intensity": 0, "raman_active": true, "kinetic_energy": "Pt 78%, Sn 19%"}, {"frequency_cm-1": 140, "symmetry": "A2", "relative_intensity": null, "raman_active": true, "kinetic_energy": "Pt 61%, Sn 31%"}, {"frequency_cm-1": 143, "symmetry": "B2 (∥ b)", "relative_intensity": 20, "raman_active": true, "kinetic_energy": "Pt 58%, Sn 33%"}, {"frequency_cm-1": 143, "symmetry": "A1 (∥ c)", "relative_intensity": 45, "raman_active": true, "kinetic_energy": "Pt 62%, Sn 24%"}, {"frequency_cm-1": 143, "symmetry": "B1 (∥ a)", "relative_intensity": 25, "raman_active": true, "kinetic_energy": "Pt 55%, Sn 35%"}, {"frequency_cm-1": 151, "symmetry": "A1 (∥ c)", "relative_intensity": 79, "raman_active": true, "kinetic_energy": "Se 50%, Sn 47%"}, {"frequency_cm-1": 156, "symmetry": "A1 (∥ c)", "relative_intensity": 5, "raman_active": true, "kinetic_energy": "Se 54%, Sn 29%, Pt 17%"}, {"frequency_cm-1": 157, "symmetry": "B1 (∥ a)", "relative_intensity": 100, "raman_active": true, "kinetic_energy": "Sn 53%, Se 46%"}, {"frequency_cm-1": 163, "symmetry": "A2", "relative_intensity": null, "raman_active": true, "kinetic_energy": "Se 63%, Sn 33%"}, {"frequency_cm-1": 164, "symmetry": "B2 (∥ b)", "relative_intensity": 0, "raman_active": true, "kinetic_energy": "Se 57%, Sn 38%"}, {"frequency_cm-1": 184, "symmetry": "B2 (∥ b)", "relative_intensity": 19, "raman_active": true, "kinetic_energy": "Se 58%, Sn 29%", "motion": "stretches Pt–Se"}, {"frequency_cm-1": 185, "symmetry": "A1 (∥ c)", "relative_intensity": 9, "raman_active": true, "kinetic_energy": "Sn 37%, Se 33%, Pt 30%", "motion": "stretches Pt–Se"}, {"frequency_cm-1": 187, "symmetry": "B1 (∥ a)", "relative_intensity": 15, "raman_active": true, "kinetic_energy": "Se 79%, Sn 16%", "motion": "stretches Pt–Se"}, {"frequency_cm-1": 188, "symmetry": "A2", "relative_intensity": null, "raman_active": true, "kinetic_energy": "Se 77%, Sn 19%", "motion": "stretches Pt–Se"}, {"frequency_cm-1": 191, "symmetry": "B2 (∥ b)", "relative_intensity": 48, "raman_active": true, "kinetic_energy": "Se 45%, Sn 39%, Pt 16%", "motion": "stretches Pt–Se"}, {"frequency_cm-1": 193, "symmetry": "B1 (∥ a)", "relative_intensity": 0, "raman_active": true, "kinetic_energy": "Sn 39%, Pt 31%, Se 30%", "motion": "stretches Pt–Se"}, {"frequency_cm-1": 196, "symmetry": "A1 (∥ c)", "relative_intensity": 25, "raman_active": true, "kinetic_energy": "Se 55%, Sn 27%, Pt 17%", "motion": "stretches Pt–Se"}, {"frequency_cm-1": 198, "symmetry": "A2", "relative_intensity": null, "raman_active": true, "kinetic_energy": "Se 39%, Sn 33%, Pt 28%", "motion": "stretches Pt–Se"}, {"frequency_cm-1": 199, "symmetry": "A1 (∥ c)", "relative_intensity": 0, "raman_active": true, "kinetic_energy": "Se 54%, Sn 27%, Pt 19%", "motion": "stretches Sn–Se"}, {"frequency_cm-1": 204, "symmetry": "B1 (∥ a)", "relative_intensity": 19, "raman_active": true, "kinetic_energy": "Sn 43%, Pt 29%, Se 28%", "motion": "stretches Pt–Se"}, {"frequency_cm-1": 204, "symmetry": "A2", "relative_intensity": null, "raman_active": true, "kinetic_energy": "Sn 58%, Pt 31%"}, {"frequency_cm-1": 205, "symmetry": "B2 (∥ b)", "relative_intensity": 55, "raman_active": true, "kinetic_energy": "Sn 46%, Pt 37%, Se 17%", "motion": "stretches Pt–Se"}, {"frequency_cm-1": 212, "symmetry": "B2 (∥ b)", "relative_intensity": 16, "raman_active": true, "kinetic_energy": "Se 76%, Sn 23%", "motion": "stretches Sn–Se"}, {"frequency_cm-1": 214, "symmetry": "A2", "relative_intensity": null, "raman_active": true, "kinetic_energy": "Se 71%, Sn 28%", "motion": "stretches Sn–Se"}, {"frequency_cm-1": 215, "symmetry": "B1 (∥ a)", "relative_intensity": 3, "raman_active": true, "kinetic_energy": "Se 68%, Sn 30%", "motion": "stretches Sn–Se"}]}, "ground_state": {"method": "r²SCAN", "program": "dft", "energy_above_hull_meV_per_atom": 0, "magnetic_order": "none"}, "notes_on_the_results": {"notes": ["The Born charges, as means over directions and each element's atoms, are −2.51 for Pt, 3.88 for Sn and −1.36 for Se. A line's dipole needn't follow from the mean Born charges, since their principal values run from −3.59 to −1.74 for Pt and from −1.87 to −0.62 for Se.", "The remaining notes are on the crystal's structure and ground state.", "In r²SCAN, a gap as narrow as this crystal's is often half the real one, or less."]}, "run_times": {"this_property": ["r²SCAN DFPT Γ-point phonons, permittivity and Born charges with their ground state (12 atoms, 150 k-points, 576-point k-mesh for the density and further k-points of its own for the field's response): 5.6 min on 16 vCPUs (AMD EPYC)."]}}